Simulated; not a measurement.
{"formula": "La6Au2ON", "space_group": "P2_1/c", "property": "plasma frequency and Fermi velocity", "method": {"name": "r²SCAN+rVV10", "program": "The DFT code and BoltzTraP2 26.3.1", "known_error": "In our tests on 28 metals, its plasma frequencies missed the measured ones by 13% in the median and were mostly too high, most of all in the magnets Fe and FeSn, at 1.7 and 2.6 times the measured."}, "notes": ["BoltzTraP2 interpolated the bands from 2233 irreducible k-points. The sums over the Fermi surface are at 300 K, without spin–orbit coupling. The plasma frequency is Drude's, unscreened. All electrons are taken to have one mean free path λ, which isn't calculated. Correlations that make electrons heavier are left out."], "values": {"plasma_frequency_eV": 2.15, "rms_fermi_velocity_1e5_m_per_s": 2.64, "resistivity_times_mean_free_path_1e-16_ohm_m2": 31.4, "lowest_plasma_frequency_eV": 2.04, "highest_plasma_frequency_eV": 2.24, "resistivity_times_mean_free_path_along_best_axis_1e-16_ohm_m2": 28.3, "resistivity_times_mean_free_path_along_worst_axis_1e-16_ohm_m2": 34.4}, "structure": {"cell": {"a": 6.881, "b": 7.269, "c": 12.192, "beta": 124.14}, "sites": [["La", "4e", 0.1541, 0.2051, 0.4507], ["La", "4e", 0.2529, 0.7088, 0.4519], ["La", "4e", 0.3563, 0.0218, 0.2528], ["Au", "4e", 0.2103, 0.0684, 0.7489], ["O", "2a", 0, 0, 0], ["N", "2d", 0.5, 0, 0.5]], "relaxed_in": "r²SCAN+rVV10", "starting_structure": "a calculated one from the Alexandria database"}, "ground_state": {"method": "r²SCAN+rVV10", "program": "dft", "energy_above_hull_meV_per_atom": 11, "magnetic_order": "none"}, "notes_on_the_results": {"notes": ["The plasma frequency is 2.24 eV at 12° from a, 2.16 at 12° from the normal to the ab plane and 2.04 along b, with a root mean square of 2.15. On their own k-mesh, these sums have 0.64 states per eV and atom at the Fermi level.", "The resistivity times λ is 28.3 × 10⁻¹⁶ Ω m² at 7° from the normal to the ab plane, 32.0 at 7° from a and 34.4 along b, with a harmonic mean of 31.4."]}, "run_times": {"this_property": ["r²SCAN+rVV10 single point with band energies, 10 runs (20 atoms, 96 k-points): from 50 s (bands at 320 k-points) to 5.7 min (bands at 1,116 k-points) on 16 vCPUs, summing to 23 min.", "BoltzTraP2, band interpolation and Boltzmann transport, 5 runs (20 atoms, 11 bands): from 3 s (48 irreducible k-points) to 31 s (2,233 irreducible k-points) on 4 vCPUs (AMD EPYC), summing to 48 s.", "Together these used 6.1 vCPU-hours."]}}